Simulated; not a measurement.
{"formula": "SrAl2H8", "space_group": "C2/m", "property": "Bader charges", "method": {"name": "r²SCAN, with Bader's analysis of the density", "program": "our DFT code", "known_error": "In our tests on over 100 crystals, our DFT code's and VASP's mean charges of an element differed by 0.01 e in the median, and by about 0.3 e at most, in perchlorates, where our DFT code's match a calculation with all the electrons."}, "notes": ["A Bader charge is not an oxidation state: in a salt it's usually smaller, and in an alloy it also counts how the atoms share the space.", "Our own script averages the atoms' charges, and gives any maximum of the density on a bond between two like atoms of a non-metal or metalloid to those atoms.", "The remaining notes are on the crystal's structure and ground state.", "The gap in r²SCAN is typically 20 to 30% too narrow, by our tests."], "values": {"mean_charges_e": {"Sr": 1.6, "Al": 2.3, "H": -0.78}, "mean_basin_volumes_Å3": {"Sr": 19.1, "Al": 5.8, "H": 12.5}}, "structure": {"cell": {"a": 12.306, "b": 4.904, "c": 4.646, "beta": 110.81}, "sites": [["Sr", "2a", 0, 0, 0], ["Al", "4i", 0.3447, 0, 0.3992], ["H", "4i", 0.2062, 0, 0.322], ["H", "4i", 0.4123, 0, 0.7727], ["H", "8j", 0.1124, 0.2302, 0.7259]], "relaxed_in": "r²SCAN", "starting_structure": "a calculated one, made by putting other elements into a structure from the Materials Project or the Crystallography Open Database and relaxing it with the learned potential PET-OMat"}, "ground_state": {"method": "r²SCAN", "program": "our DFT code", "energy_above_hull_meV_per_atom": 41, "magnetic_order": "none"}, "run_times": {"this_property": ["Our DFT code, r²SCAN single point with Bader charges (11 atoms, 336 k-points): 16 s on 4 vCPUs (Intel Xeon)."]}}